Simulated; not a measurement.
{"step": "Al(CH3)3* → Al(CH3)2* + CH3*", "covered_by": "CH3*, 10 in the cell, or 7.4 a nm²", "face": "Ru(10-15)", "about": "Part of a network of reactions for the thermal atomic layer deposition of Ru on itself. The slab was cut from the crystal at rev-vdW-DF2's lattice (a = 2.711, c = 4.276 Å), and is 7.2 Å thick, with its lowest 50% of atoms held. It has narrow (0001) terraces, between steps of both close-packed sorts. In rev-vdW-DF2's tests of this slab with Cl, CO and an adatom, a finer k-mesh than the energies' moved an energy of adsorption by up to 0.01 eV (0.6%), a wider cell (where the site was the same) by 0.01 eV (0.6%), and more held layers by 0.13 eV (7.0%), where the percentages are of those energies' mean size.", "method": "Plane-wave PAW DFT in our DFT code. rev-vdW-DF2 made the structures and vibrations, from starts that learned potentials proposed, and r²SCAN+rVV10, optB88-vdW and RPBE are single points on those structures. optB88-vdW is close kin to rev-vdW-DF2, so their agreement shows little. RPBE has no dispersion, so it binds large fragments too weakly, to the slab and to each other. A star marks what is adsorbed. Energies are electronic, with no zero-point energy unless they say so. PET-MAD ran with D3 dispersion. The slab is Ru80, with its lowest 40 atoms held, in a cell of 1.35 nm² by 22.5 Å, with a dipole correction. Its k-mesh is 2×2 shifted for structures and 3×3 for energies, which are extrapolated from a Gaussian smearing of 0.2 eV. Each energy had a search for lower electronic states. rev-vdW-DF2's also tested for a magnet, and the other methods have spin only where it found one. In a bond or a structure the slab's atoms are marked (s) and the layer's (l), and z is from the slab's highest atom under the layer alone. Atoms count as bonded within 1.22 times the sum of their covalent radii plus 0.1 Å, and hollows of different stacking aren't told apart. Wavenumbers are with the slab held still, so by the reduced mass the stretch of a bond to one of its atoms is too low, by up to about half where that atom is much the lighter. The layer is held still too, so the stretch of a heavy atom's bond to one of its light atoms can be several times too low. The layer's copies are spectators, and whatever the equation names is added to them. Every structure has that same count, which stay whole on the slab but are arranged anew, and its energy is taken against the layer alone, as its own search arranged it, which needn't be the lowest way. What is added can squeeze the spectators into the rest of a small cell, which can cost more than on a wide face at this coverage. Only a metal atom that is added, bare or in a complex, may bond to spectators, and not if one of its ligands is their like. Any other bond to one counts as another species, and so as another step. Whether such a layer would form, or last at a process's temperature, isn't tested here. Each reactant and product is at its lowest found, in a cell of its own with the whole layer. But Al(CH3)3* was sought by landing the free molecule, so a lower form may lie behind a barrier. A path may pass through such a form, and the values still count from the given one.", "the_layer_alone_in_rev-vdW-DF2": {"copies_by_their_bonds": {"C to 2 Ru": 5, "C to 1 Ru": 2, "C to 3 Ru": 2, "C to 2 Ru; H to 1 Ru": 1}}, "search": "The learned potential PET-MAD began 18 scans and 40 guesses with the bonds half made, tried tops in 64 further arrangements of the spectators, and refined the lowest. DFT tried 3 of its lowest paths, and a lower one may exist. Moves between sites, of the spectators too, are taken to be faster than the step.", "known_errors": ["Against 15 barriers of small molecules on Ru, Rh, Ir and NiAl, derived from measurements (three are those of functionals that match molecular beams, one of them RPBE), the mean absolute error was 0.41 eV (46% of the mean size) in rev-vdW-DF2, 0.50 (55%) in r²SCAN+rVV10, 0.35 (39%) in optB88-vdW and 0.16 (18%) in RPBE. On average rev-vdW-DF2 put the 7 from the gas 0.56 eV (77%) too low, the 5 splittings on the surface 0.29 eV (31%) too low and the 3 recombinations 0.28 eV (22%) too high. In rev-vdW-DF2, 29 differences between them of over 0.2 eV (0.87 on average) were 58% off, and 86% had the right sign. So rev-vdW-DF2 missed our pass mark (0.2 eV and 25%, with differences under 50% off and 85% right in sign). RPBE met it. Trends between faces are barely tested. No measured case had a halogen, a precursor or a large ligand, or was on Mo or a silicide.", "In all 26 whole reactions that were checked against tabulated enthalpies (of metal halides, carbonyls and RuO₄), all four methods put the way from the gaseous precursor to the film too far uphill, by a mean 1.6 to 1.9 eV a molecule (47% to 57% of the mean size). Their spread doesn't show this error, and how it's shared among the steps is unknown.", "That check is of clean faces. Among spectators only two values were checked, water's binding among O on Ru and CO's barrier to burning among O on Rh (with 0.44 of a layer, against the measured 0.5), and the mean absolute error was 0.18 eV (20% of the mean size) in rev-vdW-DF2, 0.33 (37%) in r²SCAN+rVV10, 0.18 (21%) in optB88-vdW and 0.27 (30%) in RPBE. These are too few for a pass.", "A lower arrangement may exist. A fragment that is no step's reactant has seldom had such a start.", "Of 161 random states and tops on covered faces, a search twice as long from another seed found one lower by over 0.1 eV for 29 (18%), by 1.12 eV at most, and only a higher one for 25. It found one for 1 of the 2 that had none.", "In 14 random cases with no spin in the narrower cells, VASP's r²SCAN+rVV10 gave the saddles' heights over their two ends within 0.008 eV of this program's on average (1.0% of their mean size), and 0.04 eV at worst."], "outcome": "The top is a saddle that was converged on DFT's forces, with a negative curvature along its mode. DFT relaxations from its two sides gave the structures before and after it. Those could stop at 0.05 eV/Å, so either may be a shelf and no true minimum. The Al–C distance is already 2.64 Å in the minimum before this saddle, as such a bond is stretched in the reactant too.", "top_above_the_reactants_eV": {"covered": {"rev-vdW-DF2": 0.21, "r²SCAN+rVV10": 0.33, "optB88-vdW": 0.12, "RPBE": 0.09, "range": "0.24 eV, 128% of their mean size (0.21 eV without RPBE)"}}, "top_above_the_free_molecule_eV": {"covered": {"rev-vdW-DF2": -0.96, "r²SCAN+rVV10": -1.31, "optB88-vdW": -0.85, "RPBE": 1.37, "range": "2.68 eV, 239% of their mean size (0.46 eV without RPBE)", "signs": "differ, but only by RPBE's"}}, "rates": {"about": "By transition-state theory, at kT/h over the highest in free energy of the top and the two sides, with no tunnelling, diffusion or count of equivalent paths. Where two fragments meet, a constant is per site, and is to be multiplied by both coverages. The adsorbate's atoms vibrate harmonically on a rigid slab, with imaginary modes and those under 50 cm⁻¹ raised to that, which understates the entropy of what is loosely bound. They leave out the layer's own vibrations and the entropy of its arrangements. The products apart have no energy here, so no rise to them is counted.", "°C": [200, 300, 400], "forward": {"rev-vdW-DF2_zero_point_change_to_the_top_eV": 0.0, "rev-vdW-DF2_prefactor_over_the_top_at_300_°C_per_s": "4.8e+12", "log10_rate_constant_per_s": {"rev-vdW-DF2": [10.4, 10.8, 11.1], "r²SCAN+rVV10": [9.1, 9.8, 10.2], "optB88-vdW": [11.4, 11.6, 11.8], "RPBE": [11.7, 11.9, 12.0], "range": [2.6, 2.1, 1.8], "range_without_RPBE": [2.3, 1.8, 1.6]}}, "from_the_gas": {"about": "Of an ideal gas that is trapped at every collision, and then either leaves or takes this step, on 15 sites a nm². It assumes a free way to where the path begins, which may be a ready hole in the layer, so the real chance may be orders of magnitude lower.", "collisions_per_site_and_s_at_10_Pa": [9500.0, 8600.0, 8000.0], "log10_chance_per_collision_if_the_way_in_is_free": {"rev-vdW-DF2": [0.0, -0.2, -0.8], "r²SCAN+rVV10": [0.0, 0.0, 0.0], "optB88-vdW": [-0.1, -0.7, -1.6], "RPBE": [-22.9, -20.2, -18.2], "range": [22.9, 20.2, 18.2], "range_without_RPBE": [0.1, 0.7, 1.6]}}}, "in_rev-vdW-DF2": {"apart": {"Al(CH3)3*": "Al to 5 Ru; C to 1 Ru (×2)", "CH3*": "C to 2 Ru; H to 1 Ru"}, "along_the_path": {"before": {"eV_against_the_top_on_the_structures_mesh": -0.18, "parting_Al1–C2_Å": 2.64, "bonded": "Al to 5 Ru; C to 1 Ru (×2)"}, "top": {"eV_against_the_top_on_the_structures_mesh": 0.0, "parting_Al1–C2_Å": 2.76, "bonded": "Al to 5 Ru; C to 1 Ru (×2)"}, "after": {"eV_against_the_top_on_the_structures_mesh": -0.03, "parting_Al1–C2_Å": 3.05, "bonded": "Al to 5 Ru; C to 1 Ru (×2)"}}, "at_the_top": {"bonds_to_the_slab_Å": {"Al1–Ru(s)": [2.6, 2.61, 2.65, 2.65, 2.81], "C2–Ru(s)": [2.18], "C6–Ru(s)": [2.17]}, "own_bonds_Å": {"Al1–C6": 2.48, "Al1–C10": 2.01}, "bader_charge_e": 0.53, "bader_charges_e": {"Al1": 1.92, "C2": -0.28, "C6": -0.38, "C10": -0.68}, "work_function_eV": {"the_layer_alone": 4.05, "with_it": 4.11}, "wavenumbers_cm-1": "42i 117 155 166 185 193 195 219 245 280 299 380 409 414 560 570 597 640 651 699 712 1151 1167 1189 1380 1389 1392 1402 1410 1421 2846 2913 2931 2956 2982 2994 3001 3046 3047", "to_the_nearest_spectators_Å": ["H9–H(l) 1.94", "H5–H(l) 2.00", "H13–H(l) 2.09"], "structure_Å": "Al1 0.00 0.00 0.62; C2 1.17 2.22 1.77; H3 0.09 2.16 1.92; H4 1.67 1.72 2.62; H5 1.40 3.30 1.90; C6 1.61 -1.34 1.94; H7 1.47 -0.42 2.54; H8 2.58 -1.77 2.26; H9 0.82 -2.05 2.21; C10 -1.25 -0.05 2.19; H11 -0.88 -0.74 2.97; H12 -2.26 -0.38 1.91; H13 -1.35 0.94 2.66; Ru(s) -0.29 1.28 -1.63; Ru(s) 0.02 -1.43 -1.61; Ru(s) -2.38 -0.33 -0.84; Ru(s) 2.04 1.53 -0.11; Ru(s) 2.19 -1.21 -0.15; H(l) 1.65 -3.80 2.28; H(l) 3.09 4.35 1.83; H(l) -3.25 1.59 2.09"}}, "notes": ["On the clean face's lowest proposed path DFT found no saddle, as it only falls towards the products, so there is no top to compare.", "In RPBE the reactant lies above the free molecule at this structure, so barriers and rates from that state mean little there."], "doubts": ["The barrier to getting through the layer from the gas has no estimate here, and may be what limits this step.", "Some of these results are doubtful; see the notes after them."], "notes_on_the_results": {"doubts": ["Al(CH3)3* is 0.12 eV higher in rev-vdW-DF2 in the lowest pose found with no bond past the usual limit.", "In rev-vdW-DF2 1 of 5 starts of Al(CH3)3* didn't stay as they were. The lowest of those became Al(CH3)2* + CH3*, 0.00 eV below the given state, which may be short-lived.", "In rev-vdW-DF2 3 of 4 starts of Al(CH3)3* on the clean face didn't stay as they were. The lowest of those became Al(CH3)* + 2 CH3*, 1.38 eV below the given state, which may be short-lived.", "On PET-MAD 24 of 112 starts of Al(CH3)3* on the clean face broke up, so it may split as it lands. Its state is only the lowest that stayed whole."]}, "run_times": ["a search for a fragment's layers with the learned potential PET-MAD (176 atoms): 7,684 s on 16 vCPUs (AMD EPYC).", "anneals by molecular dynamics, and relaxations with a learned potential, and not DFT (120 atoms): 113 s on one shared H100.", "relaxations with a learned potential, and not DFT (120 atoms): 3 s on one shared H100.", "rev-vdW-DF2 relaxation of a slab in our DFT code, 5 runs (120 atoms): 121 to 499 s each on 16 vCPUs (AMD EPYC, Intel Xeon).", "rev-vdW-DF2 single point on a slab in our DFT code, with a search for lower electronic states, 4 runs (120 to 133 atoms): 38 to 620 s each on 16 vCPUs (AMD EPYC).", "a search for a fragment's poses with the learned potential PET-MAD (93 atoms): 1,041 s on 16 vCPUs (Intel Xeon).", "a search for a step's saddles with the learned potential PET-MAD, 2 runs (93 to 133 atoms): 2,743 to 3,097 s each on 16 vCPUs (AMD EPYC).", "a search for a fragment's poses among spectators with the learned potential PET-MAD (133 atoms): 1,263 s on 16 vCPUs (AMD EPYC).", "rev-vdW-DF2 search for a saddle and its ends in our DFT code, with the learned potential PET-MAD choosing the steps, 4 runs (133 atoms): 385 to 1,266 s each on 16 vCPUs (AMD EPYC, Intel Xeon).", "r²SCAN+rVV10 single point on a slab in our DFT code, with a search for lower electronic states, 2 runs (120 to 133 atoms): 232 to 456 s each on 16 vCPUs (AMD EPYC, Intel Xeon).", "optB88-vdW single point on a slab in our DFT code, with a search for lower electronic states, 2 runs (120 to 133 atoms): 78 to 126 s each on 16 vCPUs (AMD EPYC, Intel Xeon).", "RPBE single point on a slab in our DFT code, with a search for lower electronic states, 2 runs (120 to 133 atoms): 95 to 148 s each on 16 vCPUs (Intel Xeon).", "rev-vdW-DF2 force constants of an adsorbate by finite differences in our DFT code, 3 runs (133 atoms): 678 to 936 s each on 16 vCPUs (AMD EPYC, Intel Xeon)."]}